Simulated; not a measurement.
{"material": "amorphous SiO₂/largely crystalline HfO₂ with an oxide layer of 75% Ge and 25% Ta", "family": "dipole layers between amorphous silica and largely crystalline hafnia", "design": {"dopant": "Ta", "codopant": "Ge", "share": 75}, "added_cations_1e14_per_cm2": {"Ge": 5.44, "Ta": 1.81}, "method": "Learned potentials made this structure. NEP89 quenched the two films, and PET-MAD relaxed them, and then, with every mass set to 25 u, melted the middle of the stack at 5000 K, held it at 3200 K for 4.5 ps, cooled it to 1400 K in 9 ps and then to 100 K, and relaxed it. r²SCAN at 500 eV (PAW, Γ point, dipole correction) then relaxed it for up to 12 steps, towards 0.12 eV/Å. Atoms tagged 0 stayed where the potentials put them, and those tagged 2 moved as one body. The undoped stacks' and crystalline oxides' values were calculated beforehand in the DFT code, with the same PAW files. A threshold shift is the vacuum step of a blank, which is the same stack with a layer of HfO₂, less this stack's.", "check_against_measurements": "This method missed its check: for six elements, differences between mean shifts were 0.32 V off, where 0.25 was allowed and predicting no change gives 0.44. That supports a large change's direction, and not its size. The other quantities are unchecked. No measured shift was compared for Ge.", "limits": "There is no silicon channel, gate metal or fixed charge, and the layer was put at the interface by hand. The potentials have no explicit long-range electrostatics. PET-MAD's energies favour large dipoles more than r²SCAN's do, so it probably exaggerates differences between layers. The slab's free faces can set its gap. The melt's height is fixed by an assumed volume for each oxide, which the added thickness mostly repeats.", "note": "This is one small glass. Its step scatters from glass to glass by 0.6 to 1.2 V, depending on the layer, so only the mean of many is a prediction. A state's shares are as the DFT code divides it among the atoms, and another division would give other shares.", "zero_of_the_shifts": "The blank only adds HfO₂ to HfO₂, which should shift nothing, yet its vacuum step lies 0.26 ± 0.05 V from that of the stack with no layer, for an unknown cause. So the zero of these shifts is unsure by about that much, and those from the blank were mostly more negative than the measured ones. This layer's mean shift is negative from the blank and positive from the stack with no layer, so the calculation doesn't show which way it moves a threshold.", "threshold_shift_of_all_cells_V": {"mean": -0.209, "standard_error": 0.072, "cells": 126, "mean_from_the_stack_with_no_layer": 0.06}, "r2SCAN": {"vacuum_step_hafnia_less_silica_eV": -1.469, "slab_gap_eV": 4.181, "highest_filled_state_shares": {"O": 0.95, "Si": 0.01, "Hf": 0.02, "Ta": 0.0, "Ge": 0.02}, "lowest_empty_state_shares": {"O": 0.54, "Si": 0.01, "Hf": 0.17, "Ta": 0.1, "Ge": 0.18}, "threshold_shift_V": -0.534, "largest_force_left_eV_per_angstrom": 0.718, "dopants": {"Ge": {"effective_coordination_number": 4.28, "oxygen_bond_angstrom": 1.781, "share_of_its_oxygens_on_Si": 0.25, "share_of_its_oxygens_on_Hf": 0.67}, "Ta": {"effective_coordination_number": 5.26, "oxygen_bond_angstrom": 1.938, "share_of_its_oxygens_on_Si": 0.18, "share_of_its_oxygens_on_Hf": 0.64}}, "Si_O_Si_bridges": 42, "oxygens_on_one_Si": 12, "O_O_bonds": 0}, "structure_from_the_learned_potentials": {"cell_angstrom": [10.5, 10.5, 30.0], "elements": "O O Si O Si Si Si O O O O Si O O O O O O O Si O Si O Si O Si Si O O Si O Si O O O O O Si O O Si O Si Si O O Si O O O O Si Si O O O Si O Si O O O O O O O O Si O Si Si O Hf O O Hf O Hf O O Hf O Hf O O O O O Hf Hf O O Hf O O O O Hf O O Hf O O O O O O O Hf Hf O O O O Hf O Hf O Hf Hf O O Hf Hf Hf O O Hf O O Hf O Hf O O O O Hf O Hf O O O O O O Ta O O O O O O Ge Ge O O O O Ge Ge Ta O O O O Ge Ge O", "tags": "0111000110110110100101010110110110111100010001011111101100011000100111012211111112222121122112112121121111221221212222211222112122222111221121211111111111111111111111111", "positions_angstrom": [[1.367, 3.552, 9.225], [0.381, 7.514, 11.379], [6.887, 4.848, 9.74], [4.715, 5.653, 13.074], [2.68, 0.043, 7.43], [1.785, 3.06, 7.729], [7.221, 2.867, 6.114], [4.199, 9.667, 13.253], [8.826, 9.046, 11.09], [1.906, 1.447, 7.662], [6.337, 9.779, 11.601], [5.889, 5.967, 14.183], [5.672, 4.278, 8.817], [0.573, 10.198, 11.898], [6.004, 5.713, 10.817], [3.459, 10.0, 8.776], [2.582, 2.478, 15.948], [0.466, 3.497, 6.804], [2.461, 7.602, 8.756], [1.538, 1.249, 15.682], [6.526, 1.433, 5.713], [1.132, 7.566, 14.725], [8.234, 2.994, 7.466], [7.661, 10.092, 10.699], [9.153, 5.465, 6.736], [4.718, 5.044, 11.56], [7.826, 2.473, 11.652], [6.089, 9.77, 6.947], [8.244, 1.115, 10.846], [4.698, 9.841, 11.752], [8.081, 5.749, 9.055], [10.437, 9.012, 10.991], [0.814, 4.914, 11.392], [5.876, 3.805, 6.327], [0.326, 1.585, 16.677], [9.05, 0.074, 13.427], [4.763, 8.169, 19.007], [1.993, 4.12, 10.645], [10.291, 7.312, 8.049], [7.688, 7.738, 7.524], [4.943, 3.433, 7.638], [8.833, 8.406, 15.009], [8.811, 6.591, 7.857], [9.366, 3.856, 6.584], [3.839, 0.305, 6.282], [3.96, 8.652, 10.901], [5.399, 0.698, 6.679], [2.438, 2.775, 11.448], [7.504, 3.58, 10.537], [3.302, 5.145, 10.72], [2.72, 7.625, 14.97], [0.201, 6.161, 12.218], [8.633, 4.645, 13.504], [5.242, 8.067, 8.737], [8.843, 3.222, 12.704], [9.145, 5.807, 12.494], [3.756, 8.474, 9.308], [8.5, 3.417, 5.194], [6.584, 8.789, 8.114], [4.257, 0.833, 11.245], [0.404, 7.316, 16.147], [1.533, 9.385, 7.134], [3.312, 3.668, 7.427], [7.314, 9.8, 9.163], [6.294, 7.526, 13.919], [0.505, 9.265, 9.526], [5.182, 1.82, 7.869], [0.161, 10.375, 13.45], [9.713, 4.436, 19.312], [3.882, 2.229, 11.938], [1.046, 8.33, 8.312], [0.896, 1.134, 14.175], [8.407, 9.606, 23.271], [4.909, 0.542, 24.798], [8.897, 6.082, 17.518], [4.653, 10.291, 19.247], [5.398, 1.716, 19.855], [3.669, 9.288, 15.086], [8.595, 9.285, 21.149], [4.784, 9.405, 21.176], [10.169, 7.744, 20.738], [10.154, 5.474, 22.99], [1.402, 4.355, 23.275], [3.157, 0.218, 22.987], [3.155, 5.465, 22.98], [7.193, 8.012, 16.815], [10.157, 0.223, 22.979], [4.772, 0.718, 17.516], [3.337, 3.043, 20.502], [6.657, 6.941, 24.372], [1.405, 0.54, 24.8], [4.955, 3.969, 21.187], [9.296, 8.144, 16.977], [1.402, 2.982, 24.749], [3.41, 4.651, 15.134], [1.239, 9.419, 21.172], [4.902, 2.984, 24.753], [10.023, 2.999, 20.607], [3.154, 2.94, 22.793], [5.663, 5.936, 15.806], [6.748, 2.932, 20.752], [8.404, 5.794, 24.806], [0.716, 9.032, 14.145], [2.96, 1.106, 20.185], [4.817, 6.756, 21.08], [3.739, 3.424, 18.481], [10.155, 8.197, 22.792], [6.656, 8.195, 22.789], [6.383, 7.846, 20.545], [10.156, 6.944, 24.377], [4.906, 5.792, 24.794], [6.707, 9.635, 19.383], [10.157, 2.947, 22.792], [8.375, 4.078, 21.279], [3.157, 6.939, 24.368], [3.156, 8.191, 22.784], [10.157, 1.69, 24.373], [6.658, 0.222, 22.981], [6.657, 1.688, 24.377], [5.636, 2.419, 17.804], [6.504, 10.146, 14.746], [8.407, 0.54, 24.799], [1.406, 9.605, 23.271], [3.156, 1.688, 24.377], [3.228, 7.834, 20.652], [7.478, 1.468, 18.024], [8.405, 8.236, 24.745], [2.809, 4.556, 17.028], [4.905, 8.233, 24.742], [8.408, 2.982, 24.747], [4.905, 4.351, 23.274], [6.657, 5.47, 22.983], [8.406, 4.357, 23.277], [3.725, 6.146, 17.701], [8.368, 1.632, 20.53], [8.42, 6.655, 20.438], [1.408, 8.234, 24.743], [4.907, 9.605, 23.271], [3.855, 1.992, 13.556], [8.541, 10.39, 19.441], [1.408, 5.793, 24.801], [1.473, 3.657, 20.933], [6.651, 2.943, 22.796], [6.93, 3.985, 19.012], [2.673, 9.408, 19.069], [6.623, 6.507, 18.839], [5.37, 7.048, 17.411], [6.746, 1.801, 12.736], [0.91, 4.706, 17.039], [1.464, 6.885, 20.549], [9.865, 8.658, 18.98], [8.884, 3.441, 17.123], [4.899, 8.56, 16.373], [3.97, 3.027, 14.919], [1.574, 0.053, 19.866], [0.912, 6.388, 13.645], [2.356, 10.416, 15.988], [8.093, 1.851, 15.142], [9.049, 10.204, 17.275], [7.118, 8.518, 15.095], [9.771, 4.829, 16.587], [8.908, 1.601, 16.758], [9.506, 4.737, 14.866], [7.07, 4.902, 13.825], [5.397, 2.908, 15.891], [4.941, 3.426, 11.657], [7.531, 0.771, 13.9], [8.155, 5.366, 19.142], [0.146, 1.041, 19.608]]}, "structure_after_r2SCAN": {"cell_angstrom": [10.5, 10.5, 30.0], "elements": "O O Si O Si Si Si O O O O Si O O O O O O O Si O Si O Si O Si Si O O Si O Si O O O O O Si O O Si O Si Si O O Si O O O O Si Si O O O Si O Si O O O O O O O O Si O Si Si O Hf O O Hf O Hf O O Hf O Hf O O O O O Hf Hf O O Hf O O O O Hf O O Hf O O O O O O O Hf Hf O O O O Hf O Hf O Hf Hf O O Hf Hf Hf O O Hf O O Hf O Hf O O O O Hf O Hf O O O O O O Ta O O O O O O Ge Ge O O O O Ge Ge Ta O O O O Ge Ge O", "tags": "0111000110110110100101010110110110111100010001011111101100011000100111012211111112222121122112112121121111221221212222211222112122222111221121211111111111111111111111111", "positions_angstrom": [[1.367, 3.552, 9.225], [0.324, 7.368, 11.366], [6.904, 4.802, 9.77], [4.79, 5.594, 13.165], [2.68, 0.043, 7.43], [1.785, 3.06, 7.729], [7.221, 2.867, 6.114], [4.093, 9.494, 13.24], [8.78, 8.881, 10.975], [1.906, 1.447, 7.662], [6.316, 9.67, 11.637], [5.968, 5.815, 14.304], [5.672, 4.278, 8.817], [0.431, 10.015, 11.98], [6.014, 5.637, 10.868], [3.459, 10.0, 8.776], [2.073, 2.416, 15.877], [0.466, 3.497, 6.804], [2.461, 7.602, 8.756], [1.248, 1.01, 15.674], [6.526, 1.433, 5.713], [1.042, 7.494, 14.844], [8.234, 2.994, 7.466], [7.644, 10.002, 10.721], [9.153, 5.465, 6.736], [4.738, 4.982, 11.644], [7.787, 2.378, 11.718], [6.089, 9.77, 6.947], [8.191, 1.033, 10.89], [4.674, 9.75, 11.781], [8.081, 5.749, 9.055], [10.393, 8.874, 10.965], [0.835, 4.803, 11.488], [5.876, 3.805, 6.327], [0.126, 0.962, 16.815], [8.729, -0.232, 13.273], [4.674, 7.763, 19.062], [2.002, 4.06, 10.672], [10.291, 7.312, 8.049], [7.688, 7.738, 7.524], [4.943, 3.433, 7.638], [8.508, 8.937, 15.627], [8.811, 6.591, 7.857], [9.366, 3.856, 6.584], [3.839, 0.305, 6.282], [3.933, 8.601, 10.895], [5.399, 0.698, 6.679], [2.448, 2.674, 11.398], [7.502, 3.522, 10.592], [3.316, 5.079, 10.806], [2.598, 7.753, 15.17], [0.246, 6.063, 12.315], [8.673, 4.452, 13.639], [5.242, 8.067, 8.737], [8.837, 3.075, 12.767], [9.226, 5.668, 12.716], [3.756, 8.474, 9.308], [8.5, 3.417, 5.194], [6.584, 8.789, 8.114], [4.277, 0.762, 11.315], [0.176, 7.148, 16.183], [1.533, 9.385, 7.134], [3.312, 3.668, 7.427], [7.314, 9.8, 9.163], [6.535, 7.342, 14.204], [0.505, 9.265, 9.526], [5.182, 1.82, 7.869], [-0.157, 10.15, 13.483], [9.499, 3.874, 19.586], [3.866, 2.159, 11.983], [1.046, 8.33, 8.312], [0.494, 0.936, 14.227], [8.18, 8.873, 23.571], [4.682, -0.192, 25.098], [8.769, 5.62, 17.73], [4.463, 9.775, 19.556], [5.17, 1.221, 20.045], [3.813, 9.266, 15.144], [8.384, 8.561, 21.471], [4.556, 8.735, 21.436], [9.957, 7.05, 21.02], [9.928, 4.741, 23.289], [1.176, 3.622, 23.575], [2.93, -0.515, 23.286], [2.928, 4.732, 23.28], [7.182, 7.543, 17.137], [9.93, -0.51, 23.278], [4.422, 0.143, 17.763], [3.074, 2.484, 20.763], [6.43, 6.208, 24.671], [1.178, -0.193, 25.099], [4.698, 3.359, 21.481], [9.184, 7.876, 17.276], [1.175, 2.249, 25.049], [3.166, 4.554, 15.297], [1.046, 8.738, 21.479], [4.675, 2.25, 25.053], [9.801, 2.443, 20.885], [2.928, 2.206, 23.093], [5.621, 5.627, 15.894], [6.505, 2.44, 20.99], [8.177, 5.061, 25.105], [0.328, 8.82, 14.231], [2.777, 0.514, 20.532], [4.599, 6.157, 21.128], [3.371, 2.944, 18.761], [9.928, 7.464, 23.092], [6.429, 7.462, 23.088], [6.177, 7.275, 20.743], [9.93, 6.211, 24.677], [4.679, 5.059, 25.094], [6.532, 9.188, 19.759], [9.93, 2.214, 23.091], [8.163, 3.459, 21.586], [2.93, 6.206, 24.668], [2.929, 7.458, 23.084], [9.931, 0.957, 24.673], [6.431, -0.511, 23.281], [6.43, 0.955, 24.676], [5.232, 1.891, 17.997], [6.148, 10.043, 14.825], [8.18, -0.193, 25.099], [1.179, 8.872, 23.57], [2.93, 0.955, 24.677], [2.981, 7.238, 20.924], [7.057, 1.11, 17.879], [8.179, 7.502, 25.044], [2.643, 4.18, 17.232], [4.678, 7.5, 25.042], [8.181, 2.249, 25.046], [4.679, 3.618, 23.574], [6.43, 4.737, 23.283], [8.18, 3.624, 23.576], [3.69, 5.709, 17.826], [8.107, 1.127, 20.659], [8.172, 6.039, 20.66], [1.181, 7.501, 25.043], [4.68, 8.872, 23.57], [3.725, 1.914, 13.597], [8.412, 9.815, 19.887], [1.181, 5.06, 25.1], [1.237, 3.079, 21.284], [6.424, 2.21, 23.096], [6.733, 3.485, 19.272], [2.479, 8.815, 19.401], [6.44, 5.981, 18.977], [5.316, 6.639, 17.548], [6.688, 1.715, 12.806], [0.777, 4.536, 17.357], [1.262, 6.226, 20.832], [9.734, 8.049, 19.305], [8.87, 2.94, 17.298], [5.105, 8.244, 16.301], [3.578, 2.918, 14.979], [1.395, -0.555, 20.241], [1.014, 6.333, 13.706], [2.402, 10.405, 15.791], [8.032, 1.467, 15.225], [8.934, 9.884, 17.935], [6.809, 8.458, 15.557], [9.661, 4.403, 16.783], [8.672, 1.113, 16.903], [9.503, 4.433, 15.046], [7.105, 4.714, 13.929], [4.794, 2.6, 16.196], [4.932, 3.359, 11.754], [7.319, 0.537, 13.938], [7.976, 4.833, 19.282], [-0.017, 0.456, 20.092]]}, "run_times": ["melt and quench of 2 cells with the learned potential PET-MAD, 64 runs (169 atoms): 2,138 to 6,758 s each on 4 vCPUs (AMD EPYC, Intel Xeon).", "r²SCAN relaxation, 127 runs (169 atoms): 109 to 902 s each on 16 vCPUs (AMD EPYC, Intel Xeon).", "HSE06 single point, 4 runs (169 atoms): 449 to 876 s each on 16 vCPUs (AMD EPYC, Intel Xeon)."]}